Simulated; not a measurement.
{"property": "adsorption energy", "adsorbate": "Si2H6", "adsorbate_name": "disilane", "adsorbate_formula": "H6Si2", "surface": "bare Ta(110)", "series": ["Adsorption of Si2H6 on the close-packed faces of bare metals, changing the metal"], "definition": "The energy of the slab with one adsorbate, less those of the relaxed clean slab and the free adsorbate, so that a negative one means binding. It has no zero-point, thermal or spin–orbit term.", "method": "Plane-wave PAW DFT, with a dipole correction and Gaussian smearing of 0.2 eV, extrapolated to none. r²SCAN+rVV10 relaxed the slabs at a cutoff of 570 eV with a shifted 3×3 mesh. rev-vdW-DF2, vdW-DF2 and RPBE each relaxed the lowest structure and its references again, with no search of its own (so a looser form may be lower in it) and with the slab scaled to its own lattice, at 510 eV (570 for vdW-DF2). The free adsorbate is in a box, at Γ with 0.01 eV of smearing. The DFT code's cutoffs are the middle of a smooth edge, and its single points have its search for lower electronic states. The slab's runs have no spin.", "slab": "The slab was cut from the bulk crystal, with 4 atomic layers. The lowest 2 are held at the bulk's places. Its cell has 64 Ta, and one adsorbate on one side, which is 0.81 per nm².", "search": "The learned potential PET-MAD with D3 and another learned potential proposed poses from 240 starts and 48 further moves. DFT took a few steps in 4 trials, and went on to relax 2. The search was for the whole molecule, and didn't look for its reactions, whose products may lie much lower. Starts were put in contact, so a barrier may lie between the gas and a structure here.", "known_errors": "Against 21 measured energies of atoms, CH₃, CO and NO on late transition metals, most at a higher coverage than ours, r²SCAN+rVV10 failed our check. It missed them by 0.55 eV on average (23% of their mean), always binding too strongly, and changes between like cases by 0.14 eV (38%). The other methods' errors in the energies were 20% in rev-vdW-DF2, 8% in vdW-DF2 and 8% in RPBE. For CO and NO alone r²SCAN+rVV10's error was 51%, and it put CO on another site on 4 of 5 metals where it is measured on top. None of those adsorbates had Si. Against the RPA on its own structures, on Cu, Ru, Mo and TiN, r²SCAN+rVV10 bound molecules more strongly by 0.42 eV on average (44%, in 38 cases), and atoms and radicals by 0.45 eV (12%, in 17). rev-vdW-DF2 did so by 21% and 13%. In 70 random cases, two searches that were at least as thorough as this one differed by over 0.05 eV in five (by up to 1.2 eV, or about 50%), and in a sixth only one of them found a minimum with the molecule whole. So a lower structure is missed in a few per cent or more. In 25 cases, 1.3 to 2 times the area moved the energy by 0.02 eV on average (1%), and 0.19 at most. On ten metallic faces two more held layers moved CO's and O's energies by 0.06 eV on average (2%), and by 0.13 at most.", "outcome": "No start stayed whole when DFT relaxed it, even one that began with no bond to the surface, so there is no value for the whole adsorbate. The rest is for the lowest product of those starts or of the same at other sites, which needn't be the lowest that there is.", "energy_of_that_product_eV": {"r²SCAN+rVV10": -7.57, "rev-vdW-DF2": -6.45, "vdW-DF2": -4.43, "RPBE": -5.69}, "agreement": "The 4 functionals agree on the sign. They span 3.14 eV, or 41% of r²SCAN+rVV10's value.", "in_r²SCAN+rVV10": {"geometry": {"about": "A bond here is a distance within 0.4 Å of the sum of two covalent radii, or 0.3 Å with H.", "binding": "It is split into H2Si2 (bonded to the surface's Ta) and 4 × H (bonded to the surface's Ta). Within the adsorbate 4 Si–H bonds opened.", "bonds_to_the_surface": {"adsorbate Si (which had bonds to 3 H and 1 Si) to surface Ta": {"ang": [2.53, 2.54, 2.54, 2.58, 2.74, 2.81, 2.93, 3.08], "bond_index_ICOBI": [0.66, 0.58, 0.62, 0.56, 0.35, 0.3, 0.31, 0.27]}, "adsorbate H (which had bonds to 1 Si) to surface Ta": {"ang": [1.98, 1.98, 1.99, 2.0, 2.0, 2.0, 2.01, 2.01, 2.02, 2.03, 2.04, 2.05], "bond_index_ICOBI": [0.25, 0.26, 0.24, 0.25, 0.23, 0.22, 0.25, 0.24, 0.23, 0.24, 0.23, 0.21]}}, "height_of_its_lowest_Si_over_the_outermost_Ta_ang": 1.82, "its_most_changed_bonds_free_and_adsorbed_ang": {"Si–Si": [[2.335, 2.58]], "Si–H": [[1.485, 1.491], [1.485, 1.49]]}, "largest_move_in_the_slab_but_for_H_ang": {"Ta": 0.22}, "shortest_distance_to_its_periodic_images_ang": 5.61}, "rVV10's_term_within_the_whole_eV": -0.49, "bader_charges_e": {"warning": "Some basins in these runs were ill defined or lay off the nuclei, so these charges are less sure than usual.", "net_on_the_adsorbate's_atoms": -3.39, "at_its_closest_bonds_before_and_after": {"adsorbate H (which had bonds to 1 Si)": [-0.68, -0.57], "adsorbate Si (which had bonds to 3 H and 1 Si)": [2.05, 0.09], "surface Ta": [-0.13, 0.27]}}, "dipole_of_the_free_adsorbate_debye": 0.0, "work_function_clean_and_covered_eV": [4.98, 4.83], "d_band_centre_of_the_clean_site_from_the_fermi_level_eV": {"Ta": 1.24}, "other_relaxed_structures": [{"binding": "It is split into H2Si2 (bonded to the surface's Ta) and 4 × H (bonded to the surface's Ta). Within the adsorbate 4 Si–H bonds opened.", "energy_from_the_same_zero_eV": -7.45}], "structure": {"about": "In Å, from the slab's nearest atom, with z along the outward normal.", "cell_ang": [[11.41, 0.0, 0.0], [-3.803, 10.757, 0.0], [0.0, 0.0, 28.0]], "adsorbate": ["Si 0.11 4.08 1.88", "H 0.36 1.62 1.08", "H 0.02 4.02 3.37", "H -0.41 6.61 1.10", "Si 2.68 4.35 1.90", "H 3.28 1.68 1.10", "H 2.79 4.30 3.39", "H 5.39 6.47 1.14"], "nearest_atoms_of_the_slab": ["Ta 0.00 0.00 0.00", "Ta -0.02 8.22 0.01", "Ta 1.82 2.65 0.17", "Ta 2.91 0.05 0.02", "Ta 1.04 5.65 0.12", "Ta -1.02 2.68 0.08", "Ta 3.93 5.59 0.08", "Ta 6.74 5.46 0.04", "Ta 5.73 8.16 0.05", "Ta 4.67 2.82 0.13", "Ta -1.80 5.46 0.13", "Ta -2.87 8.15 0.03", "Ta 5.76 0.10 0.03", "Ta 2.84 8.23 0.02", "Ta 3.83 1.45 -2.20", "Ta 0.98 1.43 -2.22", "Ta -0.94 6.82 -2.22", "Ta 4.79 6.82 -2.23", "Ta -2.84 0.10 0.02"]}}, "as_the_other_functionals_relaxed_it": {"rev-vdW-DF2": {"lattice_longer_by_percent": 0.2, "bond_from_its_Si_to_Ta_ang": 2.54}, "vdW-DF2": {"lattice_longer_by_percent": 2.7, "bond_from_its_Si_to_Ta_ang": 2.58}, "RPBE": {"lattice_longer_by_percent": 1.4, "bond_from_its_Si_to_Ta_ang": 2.56}}, "orbital_levels_from_the_vacuum_eV": {"about": "An empty level within 1.2 eV of the vacuum is left out.", "r²SCAN+rVV10": {"free_adsorbate": {"highest_filled": -7.5}}}, "runs_below": "They are those on the slab with its adsorbate, and any that ran out of memory. The references' had like inputs, and are left out with their warnings. The first steps were stopped after six on purpose, which the DFT code can call a failure.", "run_times": ["relaxations with a learned potential, and not DFT (72 atoms): 26 s on one shared H100.", "search for poses with the learned potential PET-MAD-S 1.6.0 and D3 (72 atoms): 432 s on 16 vCPUs (Intel Xeon).", "run in the DFT code that needed more memory, 10 runs: 179 to 841 s each on 8 vCPUs (AMD EPYC, Intel Xeon).", "r²SCAN+rVV10 first steps from several poses in the DFT code (72 atoms): 1,082 s on 16 vCPUs (Intel Xeon).", "r²SCAN+rVV10 relaxation, 2 runs (72 atoms): 417 to 1,519 s each on 16 vCPUs (AMD EPYC, Intel Xeon).", "r²SCAN+rVV10 single point, 2 runs (72 atoms): 380 to 704 s each on 16 vCPUs (AMD EPYC).", "rev-vdW-DF2 relaxation (72 atoms): 1,421 s on 16 vCPUs (Intel Xeon).", "rev-vdW-DF2 single point (72 atoms): 141 s on 16 vCPUs (AMD EPYC).", "vdW-DF2 relaxation (72 atoms): 380 s on 16 vCPUs (AMD EPYC).", "vdW-DF2 single point (72 atoms): 151 s on 16 vCPUs (AMD EPYC).", "RPBE relaxation (72 atoms): 348 s on 16 vCPUs (Intel Xeon).", "RPBE single point (72 atoms): 94 s on 16 vCPUs (AMD EPYC)."]}